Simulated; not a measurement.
{"formula": "BaCaZnTe3", "space_group": "Cmcm", "property": "Seebeck coefficient against doping and temperature", "of": {"carriers": "holes"}, "method": {"name": "Boltzmann equation at a constant relaxation time, on HSE06's bands with spin–orbit coupling, as our own script fitted them to its levels and r²SCAN's", "program": "The DFT code and BoltzTraP2 26.3.1", "known_error": "In our only tests with gaps over 1 eV in r²SCAN, on three oxides and TiCoSb, whose gaps reach 2.2 eV, it fell short of all 14 measured coefficients, typically by a third. Our checks add no k-points between the lines that a note describes, so a value can occasionally be off by several times what they show, above all where many bands cross near an edge, as in a supercell."}, "notes": ["Each mass is that of one parabolic band with as many holes and the same conductivity or Seebeck coefficient.", "The values without an axis are for grains of all orientations side by side.", "While one sign of carrier conducts, the coefficient depends on how the relaxation time changes with energy, and not on its length. The second set of values has scattering in proportion to the density of states, which in doped crystals missed measurements by more, nearly always falling short, and sometimes had the wrong sign.", "Doping only moves the Fermi level in the static crystal's bands, which is crude at 10²¹ per cm³. Phonon drag and polarons are left out, and whether the crystal can be so doped or so heated isn't calculated.", "The remaining notes are on the crystal's structure and ground state.", "The gap in r²SCAN+rVV10 is typically 20 to 30% too narrow, by our tests.", "With spin–orbit coupling a gap in r²SCAN+rVV10 is usually too narrow, so it needn't be nearer the real one than the gap without."], "values": {"net_doping_per_cm3": [1e+18, 1e+19, 1e+20, 1e+21], "seebeck_coefficient_microvolt_per_K": {"300 K": [416, 234, 110, 29], "600 K": [552, 358, 186, 58], "900 K": [621, 424, 237, 84]}, "seebeck_coefficient_with_scattering_by_density_of_states_microvolt_per_K": {"300 K": [326, 146, 52, 7], "600 K": [451, 259, 108, 20], "900 K": [527, 331, 156, 34]}, "seebeck_coefficient_by_axis_microvolt_per_K": {"a": {"300 K": [406, 222, 102, 36], "600 K": [541, 348, 181, 69], "900 K": [619, 422, 238, 97]}, "b": {"300 K": [444, 260, 122, 25], "600 K": [570, 375, 193, 51], "900 K": [627, 430, 238, 73]}, "c": {"300 K": [414, 232, 111, 24], "600 K": [552, 358, 187, 51], "900 K": [620, 423, 235, 75]}}, "conductivity_over_relaxation_time_1e18_per_ohm_m_s": {"300 K": [0.048, 0.46, 3.8, 31], "600 K": [0.04, 0.4, 3.7, 29], "900 K": [0.036, 0.36, 3.5, 28]}, "conductivity_over_relaxation_time_by_axis_1e18_per_ohm_m_s": {"a": {"300 K": [0.067, 0.62, 4.7, 36], "600 K": [0.05, 0.49, 4.4, 36], "900 K": [0.044, 0.44, 4.1, 35]}, "b": {"300 K": [0.031, 0.3, 3.2, 25], "600 K": [0.031, 0.31, 3.1, 24], "900 K": [0.03, 0.3, 2.9, 22]}, "c": {"300 K": [0.047, 0.44, 3.7, 30], "600 K": [0.039, 0.38, 3.6, 28], "900 K": [0.035, 0.35, 3.3, 26]}}, "undoped_seebeck_coefficient_microvolt_per_K": {"900 K": -341}, "undoped_seebeck_coefficient_with_scattering_by_density_of_states_microvolt_per_K": {"900 K": -680}, "undoped_seebeck_coefficient_by_axis_microvolt_per_K": {"a": {"900 K": -580}, "b": {"900 K": -126}, "c": {"900 K": null}}, "undoped_conductivity_over_relaxation_time_1e18_per_ohm_m_s": {"900 K": 8.7e-05}, "undoped_conductivity_over_relaxation_time_by_axis_1e18_per_ohm_m_s": {"a": {"900 K": 0.00015}, "b": {"900 K": 5.7e-05}, "c": {"900 K": 5.5e-05}}, "undoped_carriers_of_each_sign_per_cm3": {"900 K": 810000000000000.0}, "fermi_level_below_the_valence_band_top_eV": {"300 K": [-0.06, 0.01, 0.11, 0.37], "600 K": [-0.18, -0.06, 0.08, 0.36], "900 K": [-0.34, -0.16, 0.03, 0.34]}, "conductivity_mass_in_electron_masses": {"300 K": [0.58, 0.62, 0.73, 0.92], "600 K": [0.7, 0.71, 0.76, 0.96], "900 K": [0.78, 0.78, 0.81, 1.0]}, "seebeck_mass_in_electron_masses": {"300 K": [0.55, 0.59, 0.87, 0.96], "600 K": [0.79, 0.81, 0.92, 0.98], "900 K": [0.9, 0.9, 0.95, 0.97]}, "highest_power_factor_over_relaxation_time_1e10_W_per_m_K2_s": {"300 K": 5.0, "600 K": 15, "900 K": 25}, "doping_at_that_power_factor_per_cm3": {"300 K": 2e+20, "600 K": 3e+20, "900 K": 4e+20}, "seebeck_coefficient_at_that_power_factor_microvolt_per_K": {"300 K": 85, "600 K": 126, "900 K": 146}, "with_a_coefficient_of_at_least_100_microvolt_per_K": {"highest_power_factor_over_relaxation_time_1e10_W_per_m_K2_s": {"300 K": 4.8}, "doping_at_that_power_factor_per_cm3": {"300 K": 1e+20}, "seebeck_coefficient_at_that_power_factor_microvolt_per_K": {"300 K": 101}}, "gap_of_these_bands_eV": 1.73}, "structure": {"cell": {"a": 4.499, "b": 14.931, "c": 11.73}, "sites": [["Ba", "4c", 0, 0.2498, 0.25], ["Ca", "4a", 0, 0, 0], ["Zn", "4c", 0, 0.5374, 0.25], ["Te", "4c", 0, 0.9302, 0.25], ["Te", "8f", 0, 0.36, 0.5671]], "relaxed_in": "r²SCAN+rVV10", "starting_structure": "a calculated one from the Open Quantum Materials Database"}, "ground_state": {"method": "r²SCAN+rVV10", "program": "dft", "energy_above_hull_meV_per_atom": 18, "magnetic_order": "none"}, "notes_on_the_results": {"notes": ["The bands are r²SCAN's, corrected by a fit to HSE06's own levels at 36 k-points. Near the edges the fit misses a point that is left out of it by about 3 meV, on average.", "The bands have a gap of 1.73 eV, against a gap of 1.43 eV in r²SCAN with spin–orbit coupling.", "Within 0.3 eV of their top, the valence bands have maxima at Γ (one valley) and at Γ (one valley, 0.10 eV lower).", "The sums count the calculated bands' states within 1.2 eV of the band edges, with BoltzTraP2's limit on the Fermi function's argument (fd._FD_XMAX) set to 60. For the second set, our script finds the mean squared velocity at each energy in bins of 0.005 meV, on up to eight randomly shifted k-meshes.", "BoltzTraP2 interpolated the bands from 219 k-points that symmetry leaves distinct, and misses further points near the edges by about 1 meV. The crystal's lattice planes lie up to 11.7 Å apart, so each k-point near a band edge was put on a line of 12 across the zone, at right angles to those planes. As a check, the sums were repeated with lines of half as many, and with a Fourier series that is smoother from one line to the next, each time with other random shifts. That changes the given tables of Seebeck coefficients and conductivities by 4% or less, with a coefficient's size taken as at least 86 μV/K and at most 500. Any that it changes by over 5%, or doesn't give, is null, as is an axis's coefficient wherever its conductivity is. So is any mass or power factor that rests on one, or itself changes by over 10%, or whose best doping isn't settled.", "The undoped values hang on the gap, and the coefficient above all on the assumption that electrons and holes have the same relaxation time. At 900 K they hold only for a perfect crystal, since a real one's defects can outnumber so few carriers. At 300 and 600 K so few carriers cross the gap that they aren't given.", "The highest power factor is sought among the dopings of 10¹⁷ to 10²¹ per cm³ that give the coefficient the carriers' own sign, and leave the Fermi level within 0.5 eV of the gap. At 300 K its coefficient is under 100 μV/K in size, so the carriers' own conduction of heat would leave a poor thermoelectric."]}, "run_times": {"this_property": ["r²SCAN single point, 2 runs (12 atoms): 14 s (24 k-points) and 20 s (120 k-points) on 4 vCPUs (AMD EPYC).", "r²SCAN single point with band energies (12 atoms, 24 k-points, bands at 49 k-points): 10 s on 16 vCPUs (AMD EPYC).", "r²SCAN single point with band energies (12 atoms, 24 k-points, bands at 8 k-points): 13 s on 4 vCPUs (AMD EPYC).", "r²SCAN+SOC single point with band energies, 4 runs (12 atoms, 24 k-points): from 18 s (bands at 6 k-points) to 62 s (bands at 28 k-points) on 16 vCPUs (Intel Xeon), summing to 2.8 min.", "Gaussian-process model of a hybrid's correction to the bands, 3 runs: 1 to 2 s each on 4 vCPUs (AMD EPYC), summing to 4 s.", "HSE06+SOC single point with band energies, 3 runs (12 atoms, 12 k-points, light settings): from 83 s (bands at 9 k-points) to 2.2 min (bands at 12 k-points) on 32 vCPUs (Intel Xeon), summing to 5.2 min.", "r²SCAN+SOC single point with band energies, 2 runs (12 atoms, 24 k-points): 61 s (bands at 57 k-points) and 69 s (bands at 58 k-points) on 16 vCPUs (Intel Xeon).", "BoltzTraP2, band interpolation and Boltzmann transport, 3 runs (12 atoms, 10 bands): from 12 s (219 irreducible k-points) to 15 s (166 irreducible k-points) on 4 vCPUs (AMD EPYC), summing to 39 s.", "BoltzTraP2, band interpolation and search for valleys (12 atoms, 10 bands, 110 irreducible k-points): 4 s on 4 vCPUs (AMD EPYC).", "Together these used 4.2 vCPU-hours."]}}